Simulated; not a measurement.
{"formula": "WSi2", "space_group": "I4/mmm", "property": "relaxed structure and ground state", "method": {"name": "r²SCANh", "program": "dft", "in_general": "The crystal is relaxed with density functional theory in a plane-wave PAW code, using r²SCANh, a hybrid of r²SCAN with a tenth of exact exchange, with spin. DFT starts from a learned potential's guess (PET-MAD or PET-OMat) where that lies near the starting structure, and from the starting structure too where the guess goes far. A few collinear magnetic orders are tried wherever a moment survives, and the relaxation keeps the starting symmetry unless such an order lowers it. All this is at 0 K, for perfectly ordered crystals, without zero-point energy, spin–orbit coupling, a Hubbard U or long-range dispersion forces. Here r²SCAN relaxes each crystal first and searches its magnetic orders. r²SCANh then relaxes it again on a coarser k-mesh, and its energy is corrected to the usual mesh by the change that r²SCAN shows between the two. That leaves an error of about 2 meV per atom in an insulator, and up to 20 in a metal. Where both functionals give a crystal no moments and a gap of over 0.15 eV, and r²SCAN shows that the coarser mesh displaces its structure, that is corrected in the same way."}, "notes": ["r²SCANh began from r²SCAN's result, and ran on a coarser k-mesh. Its energy is corrected to the usual mesh by the change that r²SCAN shows between the two, which in a metal leaves it uncertain by 5 to 20 meV per atom."], "values": {"volume_Å3_per_atom": 13.32, "density_g_per_cm3": 9.97, "formation_energy_eV_per_atom": -0.343, "band_gap_eV": 0.0, "magnetic_order": "none"}, "structure": {"cell": {"a": 3.204, "c": 7.787}, "sites": [["W", "2a", 0, 0, 0], ["Si", "4e", 0, 0, 0.335]], "relaxed_in": "r²SCANh", "starting_structure": "a measured one from the Crystallography Open Database", "before_relaxation": {"space_group": "I4/mmm", "cell": {"a": 3.214, "c": 7.83}, "sites": [["W", "2a", 0, 0, 0], ["Si", "4e", 0, 0, 0.3347]]}}, "measured": ["Measured at an unlisted temperature: a = 3.214 Å and c = 7.830 Å (Materials Research Society Symposia Proceedings 646 N4.3.1, 2001; COD 1532195). The relaxed volume is 1.2% smaller. In the measured cell, the relaxed fractional coordinates put every atom within 0.01 Å of its measured place."], "notes_on_the_results": {"notes": ["Relaxed WSi₂: space group I4/mmm, 3 atoms in the primitive cell, 13.32 Å³ per atom, 9.97 g/cm³", "Neighbours: W has 10 Si (8 at 2.60 and 2 at 2.61 Å) and 4 W at 3.20 Å. Si has 5 Si (1 at 2.57 and 4 at 2.62 Å) and 5 W (4 at 2.60 and 1 at 2.61 Å).", "Formation energy: −0.343 eV per atom, from bcc W (space group Im-3m) and Si (space group Fd-3m).", "Magnetism: no moments. No lower state with moments came from a search in r²SCAN, or from a start with high spins in r²SCANh.", "r²SCAN had relaxed the crystal to 13.42 Å³ per atom.", "Band gap (r²SCANh): none, so it is a metal."]}, "run_times": {"this_calculation": ["r²SCAN single point, 6 runs (3 atoms): from 6 s (512 k-points) to 11 s (864 k-points, spin-polarised, light settings) on 4 vCPUs (Intel Xeon), summing to 50 s.", "r²SCAN relaxation (3 atoms, 972 k-points, 5 steps): 12 s on 4 vCPUs (Intel Xeon).", "r²SCAN relaxation (3 atoms, 5,400 k-points, 5 steps): 5 s on 16 vCPUs (Intel Xeon).", "r²SCANh single point, 3 runs (3 atoms, 512 k-points): from 18 s to 20 min (spin-polarised) on 16 vCPUs, summing to 33 min.", "r²SCANh relaxation (3 atoms, 512 k-points, 4 steps): 5.1 min on 16 vCPUs (Intel Xeon).", "Together these used 10 vCPU-hours."]}}